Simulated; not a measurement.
{"formula": "Y2RhIr4Ge3", "space_group": "P-4m2", "property": "Mössbauer parameters", "of": {"nucleus": "193Ir"}, "method": {"name": "r²SCAN", "program": "dft", "known_error": "These runs use's own PAW data, which differ from the ground state's."}, "notes": ["Spin–orbit coupling is left out, which can move the gradients at and beside Ir. In our tests it moved some heavy elements' by next to nothing, and Bi's in Bi₂Se₃ by over half."], "values": {"sites": {"Ir1": {"isomer_shift_mm_per_s": -0.42, "quadrupole_splitting_mm_per_s": 2.1, "Vzz_1e21_V_per_m2": 13.7, "asymmetry": 0, "Vzz_axis": "along c"}, "Ir2": {"isomer_shift_mm_per_s": -0.53, "quadrupole_splitting_mm_per_s": 2.13, "Vzz_1e21_V_per_m2": 13.8, "asymmetry": 0, "Vzz_axis": "along c"}, "Ir3": {"isomer_shift_mm_per_s": 0.77, "quadrupole_splitting_mm_per_s": -1.51, "Vzz_1e21_V_per_m2": -9.76, "asymmetry": 0.02, "Vzz_axis": "along c (towards a neighbouring Ge)"}}, "mean_isomer_shift_mm_per_s": 0.15}, "structure": {"cell": {"a": 4.135, "c": 10.355}, "sites": [["Y", "2g", 0, 0.5, 0.2564], ["Rh", "1a", 0, 0, 0], ["Ir", "1c", 0.5, 0.5, 0.5], ["Ir", "1d", 0, 0, 0.5], ["Ir", "2g", 0, 0.5, 0.8625], ["Ge", "1b", 0.5, 0.5, 0], ["Ge", "2g", 0, 0.5, 0.6316]], "relaxed_in": "r²SCAN", "starting_structure": "a calculated one from the Alexandria database"}, "ground_state": {"method": "r²SCAN", "program": "dft", "energy_above_hull_meV_per_atom": 81, "magnetic_order": "none"}, "notes_on_the_results": {"notes": ["The parameters are for atoms at rest. Velocities are for the γ ray of 73 keV. The splitting has the sign of eQVzz, for the ground level's tabulated quadrupole moment Q of +751 mb (Stone, IAEA, INDC(NDS)-0833, 2021). A site's number counts its element's sites in the structure's order.", "By Löwdin's projections in the DFT code, Ir1's d orbitals hold 8.11 electrons, and dxy + dx²−y² − (dxz + dyz)/2 − dz² is −0.13, with z along the axis of Vzz; Ir2's d orbitals hold 8.12 electrons, and dxy + dx²−y² − (dxz + dyz)/2 − dz² is −0.16, with z along the axis of Vzz; Ir3's d orbitals hold 8.08 electrons, and dxy + dx²−y² − (dxz + dyz)/2 − dz² is +0.05, with z along the axis of Vzz. These counts move charge from anions to cations, so they compare only between sites with like neighbours, and to about 0.03 electron. A positive imbalance makes Vzz more positive, but uneven p orbitals, which aren't counted, often outweigh it.", "The isomer shift is against Ir metal, from the density at the nucleus by a straight line that is fitted to the measured shifts of 7 sites. So few sites make the known error itself unsure, and five of them are complex ions, which we calculated in salts of our own choice."]}, "run_times": {"this_property": ["r²SCAN single point with electric field gradients (10 atoms, 2,250 k-points): 4.3 min on 4 vCPUs (Intel Xeon).", "r²SCAN single point with electric field gradients on a coarser k-mesh as a check (10 atoms, 1,014 k-points): 81 s on 4 vCPUs (Intel Xeon).", "r²SCAN single point (10 atoms, 486 k-points): 59 s on 4 vCPUs (Intel Xeon).", "Together these used 27 vCPU-minutes."]}}